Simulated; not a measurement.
{"formula": "Ta2Se", "space_group": "P4/nmm", "property": "electron–phonon coupling and superconductivity", "method": {"name": "Harmonic phonons and their coupling to the electrons by linear response in r²SCAN, without spin–orbit coupling, and then the isotropic Eliashberg equations, with an assumed μ* of 0.13, the conventional value (arXiv:cond-mat/9604124), which we take at the phonons' root mean square energy", "program": "dft", "known_error": "In our tests on 39 superconductors it gave 0.3 to 5.5 times the measured transition temperature, and typically 1.3 times, on 20 its λ was typically 1.5 times the value inferred from experiment, and a few metals that hardly superconduct, or don't, got transitions of up to 12 K."}, "notes": ["The mesh of phonons stands for a supercell 18 Å wide. The electrons' smearing of 0.4 eV, with which the phonons were calculated, can hide a weak charge-density wave. For the sums over the Fermi surface, the phonons and their coupling were interpolated onto a much denser mesh.", "Our own script gets the gap at 0 K, which is Δ and not 2Δ, from the isotropic transition by Mitrović's fit, the coherence length from that gap, and the penetration depth from λ and the plasma energy, as means over directions for a crystal without defects."], "caution": "Some of these results are doubtful; see the notes after them.", "structure": {"origin_choice": 2, "cell": {"a": 3.367, "c": 9.983}, "sites": [["Ta", "2c", 0.25, 0.25, 0.0763], ["Ta", "2c", 0.25, 0.25, 0.7605], ["Se", "2c", 0.25, 0.25, 0.3606]], "relaxed_in": "r²SCAN+rVV10", "starting_structure": "a measured one from the Crystallography Open Database"}, "values": {"electron_phonon_coupling_lambda": 1.12, "lambda_by_the_element_that_moves": {"Ta": 0.84, "Se": 0.28}, "three_lowest_branches_share_of_lambda_percent": 51, "most_strongly_coupled_share_of_the_zone_that_gives_half_of_lambda_percent": 34, "superconducting_temperature_K": 8.7, "superconducting_temperature_at_other_mu_star_K": {"0.10": 10, "0.16": 7.3}, "superconducting_temperature_anisotropic_K": 9.3, "superconducting_temperature_by_mcmillans_formula_K": 8.7, "superconducting_temperature_by_allen_and_dynes_formula_K": 9.4, "superconducting_gap_meV": 1.5, "gap_spread_percent": 54, "london_penetration_depth_nm": 100, "coherence_length_nm": 18, "sommerfeld_coefficient_with_phonon_enhancement_mJ_per_K2_per_mol_of_formula_units": 12, "states_of_both_spins_at_fermi_level_per_eV_per_atom": 0.78, "plasma_energy_eV": 2.7, "root_mean_square_fermi_speed_1e6_m_per_s": 0.27, "coupling_weighted_logarithmic_mean_phonon_energy_meV": 11, "coupling_weighted_root_mean_square_phonon_energy_meV": 13, "lambda_times_mean_square_phonon_energy_meV2": 200, "phonon_energy_below_which_half_of_lambda_lies_meV": 11, "highest_phonon_energy_meV": 26}, "measured": ["The measured electron–phonon coupling is 0.61, by McMillan's formula from the critical temperature, on a polycrystal (Gui et al., arXiv:2006.11895, 2020).", "The measured superconducting critical temperature is 3.8 K, by susceptibility, resistivity and heat capacity, on a polycrystal (Gui et al., arXiv:2006.11895, 2020).", "The measured Sommerfeld coefficient is 12.4 mJ/K² per mole of formula units, from the low-temperature heat capacity, on a polycrystal (Gui et al., arXiv:2006.11895, 2020).", "The coupling isn't measured directly. It is fitted to a tunnelling spectrum, or worked out from the critical temperature with an assumed Coulomb repulsion.", "A measured coefficient includes the enhancement of the electrons' mass by phonons and by spin fluctuations.", "Measured: Sommerfeld coefficient 4.13 mJ/(K² mol of atoms) (from the low-temperature heat capacity, on a polycrystal).", "Measured: electron–phonon coupling constant 0.61 (layered tetragonal, tP6, ceramic, by McMillan's formula, heat capacity with McMillan equation)."], "ground_state": {"method": "r²SCAN+rVV10", "program": "dft", "energy_above_hull_meV_per_atom": 0, "magnetic_order": "none"}, "notes_on_the_results": {"notes": ["The values aren't for the structure given, but for the one to which it relaxes again in r²SCAN without dispersion forces, where its volume is 3.5% larger and its cell's proportions change by 3%.", "The density of states is averaged over much less than 0.1 eV, and a mean over that range differs from it.", "The anisotropic transition temperature is from equations that let the gap vary over the Fermi surface, and follow the density of states away from the Fermi level. At a quarter of that temperature, the middle 90% of the states at the Fermi level have gaps of 1.19 to 2.02 meV, a spread of 54% of their mean.", "With an eighth of the points on the mesh for the Fermi surface, λ comes out 4% lower, and the transition 0.6 K lower. The full mesh's density of states is within 3% of the converged one. There were 2 runs, in which the phonons' mesh, the k-points and the Fermi surface's mesh stood for supercells of the following widths. At 13, 27 and 81 Å, some phonons came out imaginary between the calculated wavevectors. The run at 18, 35 and 106 Å gave this result. Since another run had very soft or imaginary phonons, the crystal may be nearly unstable, and the result is rougher than usual. At q = (0, 0, 0.5) and q = (0.5, 0.5, 0.5) in the reciprocal axes of the cell that is given, where a distortion would double the primitive cell, the phonons are merely interpolated, so an instability there could be missed.", "The Fermi level lies on a narrow peak, where the density of states is 27% above its mean over about 0.2 eV either way. The smeared phonons don't feel that peak, and scattering would wash it out, so λ may be too high. Spin–orbit coupling is left out, which may matter with Ta.", "The remaining notes are on the crystal's structure and ground state.", "Learned potentials relaxed some other structures of this formula and put them higher, and DFT didn't calculate them, so one may still be lower."]}, "run_times": {"this_property": ["r²SCAN single point (6 atoms, 100 k-points): 6 s on 4 vCPUs (AMD EPYC).", "r²SCAN relaxation (6 atoms, 324 k-points, 6 steps): 11 s on 4 vCPUs (AMD EPYC).", "r²SCAN relaxation (6 atoms, 726 k-points, 6 steps): 11 s on 16 vCPUs (AMD EPYC).", "r²SCAN DFPT electron–phonon coupling with its ground state, Boltzmann resistivity and Eliashberg equations, stopped early after an imaginary phonon (6 atoms, 128 k-points, 16-point q-mesh): 17 min on 16 vCPUs (AMD EPYC).", "r²SCAN DFPT electron–phonon coupling with its ground state, Boltzmann resistivity and Eliashberg equations (6 atoms, 288 k-points, 36-point q-mesh, 7,776-point fine k- and q-mesh): 59 min on 60 vCPUs (Intel Xeon).", "Together these used 64 vCPU-hours."]}}